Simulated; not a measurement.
{"formula": "Bi2Te3", "space_group": "P-3m1", "property": "Seebeck coefficient against doping and temperature", "of": {"carriers": "electrons"}, "method": {"name": "Boltzmann equation at a constant relaxation time, on r²SCAN's bands with spin–orbit coupling and without rVV10", "program": "The DFT code and BoltzTraP2 26.3.1", "known_error": "In our tests on six undoped semimetals at 300 K, it had the wrong sign in four, and missed the measured coefficients by 9 to 177 μV/K. In later tests with the DFT code on ScAs and WSi₂, whose bands overlap by over 1 eV, it had the right signs, and missed their small coefficients by up to 7 μV/K. In our tests on 18 doped crystals with gaps under 1 eV in r²SCAN, it missed 76 measured coefficients by 24 μV/K in the median, and nine in ten by under 100. Our checks add no k-points between the lines that a note describes, so a value can occasionally be off by several times what they show, above all where many bands cross near an edge, as in a supercell."}, "notes": ["The undoped values hang on the gap, and the coefficient above all on the assumption that electrons and holes have the same relaxation time.", "Each mass is that of one parabolic band with as many electrons and the same conductivity or Seebeck coefficient. Those are of the electrons alone, and count the undoped crystal's own among them.", "While one sign of carrier conducts, the coefficient depends on how the relaxation time changes with energy, and not on its length. The second set of values has scattering in proportion to the density of states, which in doped crystals missed measurements by more, nearly always falling short, and sometimes had the wrong sign.", "Doping only moves the Fermi level in the static crystal's bands, which is crude at 10²¹ per cm³. Phonon drag and polarons are left out, and whether the crystal can be so doped or so heated isn't calculated.", "The remaining notes are on the crystal's structure and ground state.", "The ground state's two gaps alone don't show whether spin–orbit coupling has inverted the bands.", "Without spin–orbit coupling, the gap in r²SCAN+rVV10 of a compound of Pb, Bi or Po can be far wider than the real one, as it is in PbTe and Bi₂Te₃.", "With spin–orbit coupling a gap in r²SCAN+rVV10 is usually too narrow, unless the bands are inverted, so it needn't be nearer the real one than the gap without."], "caution": "Some of these results are doubtful; see the notes after them.", "values": {"net_doping_per_cm3": [1e+18, 1e+19, 1e+20, 1e+21], "seebeck_coefficient_microvolt_per_K": {"300 K": [-134, -156, -39, null], "600 K": [-50, -91, -74, null], "900 K": [-26, -42, -87, null]}, "seebeck_coefficient_with_scattering_by_density_of_states_microvolt_per_K": {"300 K": [-196, -110, -20, null], "600 K": [-137, -129, -42, null], "900 K": [-110, -107, -57, null]}, "seebeck_coefficient_by_axis_microvolt_per_K": {"a": {"300 K": [-161, -158, -37, null], "600 K": [-76, -109, -72, null], "900 K": [-53, -65, -89, null]}, "c": {"300 K": [373, -19, -98, null], "600 K": [294, 256, -127, null], "900 K": [262, 245, -45, null]}}, "conductivity_over_relaxation_time_1e18_per_ohm_m_s": {"300 K": [0.48, 1.7, 10, null], "600 K": [2.5, 2.9, 9.8, null], "900 K": [5.3, 5.4, 9.4, null]}, "conductivity_over_relaxation_time_by_axis_1e18_per_ohm_m_s": {"a": {"300 K": [0.69, 2.5, 15, null], "600 K": [3.5, 4.1, 14, null], "900 K": [7.2, 7.6, 14, null]}, "c": {"300 K": [0.073, 0.049, 0.69, null], "600 K": [0.55, 0.42, 0.77, null], "900 K": [1.3, 1.2, 1.1, null]}}, "undoped_seebeck_coefficient_microvolt_per_K": {"300 K": -73, "600 K": -44, "900 K": -24}, "undoped_seebeck_coefficient_with_scattering_by_density_of_states_microvolt_per_K": {"300 K": -202, "600 K": -138, "900 K": -111}, "undoped_seebeck_coefficient_by_axis_microvolt_per_K": {"a": {"300 K": -110, "600 K": -71, "900 K": -51}, "c": {"300 K": 391, "600 K": 296, "900 K": 264}}, "undoped_conductivity_over_relaxation_time_1e18_per_ohm_m_s": {"300 K": 0.42, "600 K": 2.5, "900 K": 5.2}, "undoped_conductivity_over_relaxation_time_by_axis_1e18_per_ohm_m_s": {"a": {"300 K": 0.58, "600 K": 3.4, "900 K": 7.2}, "c": {"300 K": 0.094, "600 K": 0.56, "900 K": 1.4}}, "undoped_carriers_of_each_sign_per_cm3": {"300 K": 1.6e+18, "600 K": 1.3e+19, "900 K": 3.6e+19}, "fermi_level_above_the_conduction_band_bottom_eV": {"300 K": [-0.02, 0.03, 0.19, null], "600 K": [0.0, 0.02, 0.18, null], "900 K": [0.03, 0.05, 0.17, null]}, "conductivity_mass_in_electron_masses": {"300 K": [0.15, 0.17, 0.27, null], "600 K": [0.21, 0.22, 0.29, null], "900 K": [0.27, 0.28, 0.33, null]}, "seebeck_mass_in_electron_masses": {"300 K": [0.31, 0.32, 0.28, null], "600 K": [0.31, 0.31, 0.28, null], "900 K": [0.3, 0.3, 0.29, null]}, "highest_power_factor_over_relaxation_time_1e10_W_per_m_K2_s": {"300 K": 4.2, "600 K": 6.6, "900 K": 9.8}, "doping_at_that_power_factor_per_cm3": {"300 K": 1e+19, "600 K": 5e+19, "900 K": 6e+20}, "seebeck_coefficient_at_that_power_factor_microvolt_per_K": {"300 K": -137, "600 K": -106, "900 K": -63}, "gap_of_these_bands_eV": 0.1}, "structure": {"cell": {"a": 4.376, "c": 10.745}, "sites": [["Bi", "2d", "1/3", "2/3", 0.1907], ["Te", "1a", 0, 0, 0], ["Te", "2d", "1/3", "2/3", 0.6492]], "relaxed_in": "r²SCAN+rVV10", "starting_structure": "a calculated one from the Alexandria database"}, "ground_state": {"method": "r²SCAN+rVV10", "program": "dft", "energy_above_hull_meV_per_atom": 0, "magnetic_order": "none"}, "notes_on_the_results": {"notes": ["The undoped crystal's own electrons and holes change the coefficient by 10 μV/K or more up to 10¹⁸ per cm³ at 300 K, up to 10¹⁹ at 600 K and up to 10²⁰ at 900 K, and the second set's often at heavier doping and lower temperature too. Those values hang on the gap, and on giving electrons and holes the same relaxation time. r²SCAN usually makes a gap too narrow. HSE06 gives these bands a gap of 0.11 eV.", "The bands have a gap of 0.10 eV, against a gap of 0.88 eV without spin–orbit coupling. A narrow gap or an overlap can change much with the method, and these results with it.", "Within 0.3 eV of their bottom, the conduction bands have minima at Γ (one valley).", "The sums count the calculated bands' states within 1.2 eV of the band edges, with BoltzTraP2's limit on the Fermi function's argument (fd._FD_XMAX) set to 60. For the second set, our script finds the mean squared velocity at each energy in bins of 0.005 meV, on up to eight randomly shifted k-meshes.", "BoltzTraP2 interpolated the bands from 1,383 k-points that symmetry leaves distinct, and misses further points near the edges by about 1 meV. The crystal's lattice planes lie up to 10.7 Å apart, so each k-point near a band edge was put on a line of 12 across the zone, at right angles to those planes. As a check, the sums were repeated with lines of half as many, and with a Fourier series that is smoother from one line to the next, and on a coarser mesh of the interpolated bands, each time with other random shifts. That changes the given tables of Seebeck coefficients and conductivities by 1% or less, with a coefficient's size taken as at least 86 μV/K and at most 500.", "A null Seebeck coefficient at one doping is where the Fermi level would lie over 0.5 eV beyond the gap, which wasn't calculated.", "The values without an axis are for grains of all orientations side by side. It can conduct under 5% as well along c as it does at best, so the coefficient there is of little use, and a few carriers of the other sign can set it.", "The highest power factor is sought among the dopings of 10¹⁷ to 10²¹ per cm³ that give the coefficient the carriers' own sign, and leave the Fermi level within 0.5 eV of the gap. At 900 K it is still rising at one of those limits. At 900 K its coefficient is under 100 μV/K in size, so the carriers' own conduction of heat would leave a poor thermoelectric.", "The remaining notes are on the crystal's structure and ground state.", "The crystal's relaxation began in space group C2/m with 5 atoms in the primitive cell, and ended within 0.03 Å of the higher symmetry of space group P-3m1."]}, "run_times": {"this_property": ["r²SCAN single point, 2 runs (5 atoms): 6 s (54 k-points) and 10 s (243 k-points) on 4 vCPUs (AMD EPYC).", "r²SCAN single point with band energies, 2 runs (5 atoms, 120 k-points): 9 s (bands at 31 k-points) and 18 s (bands at 164 k-points) on 4 vCPUs (AMD EPYC).", "r²SCAN+SOC single point with band energies, 4 runs (5 atoms, 120 k-points): from 17 s (bands at 70 k-points) to 28 s (bands at 198 k-points) on 16 vCPUs (AMD EPYC), summing to 89 s.", "r²SCAN+SOC single point with band energies, 4 runs (5 atoms, 120 k-points): from 2.2 min (bands at 215 k-points) to 2.9 min (bands at 214 k-points) on 4 vCPUs (Intel Xeon), summing to 10 min.", "BoltzTraP2, band interpolation and Boltzmann transport, 2 runs (5 atoms, 7 bands, 1,383 irreducible k-points): 77 s to 1.7 min each on 16 vCPUs (AMD EPYC).", "BoltzTraP2, band interpolation and Boltzmann transport, 2 runs (5 atoms, 7 bands): 49 s (1,383 irreducible k-points) and 93 s (1,026 irreducible k-points) on 4 vCPUs (AMD EPYC).", "BoltzTraP2, band interpolation and search for valleys (5 atoms, 7 bands, 530 irreducible k-points): 26 s on 4 vCPUs (AMD EPYC).", "Together these used 2.1 vCPU-hours."]}}